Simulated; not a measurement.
{"formula": "Ag2Ga2Te3S", "space_group": "C2", "property": "Seebeck coefficient against doping and temperature", "of": {"carriers": "holes"}, "method": {"name": "Boltzmann equation at a constant relaxation time, on r²SCAN's bands with spin–orbit coupling and without rVV10", "program": "The DFT code and BoltzTraP2 26.3.1", "known_error": "In our tests on 18 doped crystals with gaps under 1 eV in r²SCAN, it missed 76 measured coefficients by 24 μV/K in the median, and nine in ten by under 100."}, "notes": ["BoltzTraP2 interpolated the bands from 201 k-points that symmetry leaves distinct, and misses further points near the edges by about 2 meV.", "Each mass is that of one parabolic band with as many holes and the same conductivity or Seebeck coefficient.", "The values without an axis are for grains of all orientations side by side. In so low a symmetry the axes are the conductivity's principal ones, which are found anew at each doping and temperature.", "While one sign of carrier conducts, the coefficient depends on how the relaxation time changes with energy, and not on its length. The second set of values has scattering in proportion to the density of states, which in doped crystals missed measurements by more, nearly always falling short, and sometimes had the wrong sign.", "Doping only moves the Fermi level in the static crystal's bands, which is crude at 10²¹ per cm³. Phonon drag and polarons are left out, and whether the crystal can be so doped or so heated isn't calculated.", "The remaining notes are on the crystal's structure and ground state.", "r²SCAN+rVV10 puts Cu's and Ag's filled d levels too high, so such a compound's gap is typically 0.6 to 1.1 eV too narrow, and can close.", "With spin–orbit coupling a gap in r²SCAN+rVV10 is usually too narrow, so it needn't be nearer the real one than the gap without."], "caution": "Some of these results are doubtful; see the notes after them.", "values": {"net_doping_per_cm3": [1e+18, 1e+19, 1e+20, 1e+21], "seebeck_coefficient_microvolt_per_K": {"300 K": [394, 215, 104, 51], "600 K": [550, 358, 197, 91], "900 K": [575, 449, 266, 121]}, "seebeck_coefficient_with_scattering_by_density_of_states_microvolt_per_K": {"300 K": [298, 120, 25, -4], "600 K": [423, 231, 78, 2], "900 K": [-13, 305, 136, 20]}, "seebeck_coefficient_by_axis_microvolt_per_K": {"best conducting": {"300 K": [377, 197, 84, 57], "600 K": [519, 326, 168, 103], "900 K": [560, 418, 238, 134]}, "second": {"300 K": [424, 241, 112, 52], "600 K": [570, 376, 205, 90], "900 K": [587, 481, 295, 108]}, "third": {"300 K": [409, 233, 128, 42], "600 K": [587, 394, 230, 79], "900 K": [581, 458, 272, 120]}}, "conductivity_over_relaxation_time_1e18_per_ohm_m_s": {"300 K": [0.062, 0.57, 4.2, 29], "600 K": [0.044, 0.43, 3.7, 26], "900 K": [0.035, 0.33, 3.1, 22]}, "conductivity_over_relaxation_time_by_axis_1e18_per_ohm_m_s": {"best conducting": {"300 K": [0.11, 0.95, 5.7, 32], "600 K": [0.062, 0.59, 4.7, 29], "900 K": [0.042, 0.4, 3.5, 25]}, "second": {"300 K": [0.042, 0.42, 3.8, 27], "600 K": [0.037, 0.36, 3.4, 25], "900 K": [0.032, 0.3, 2.9, 21]}, "third": {"300 K": [0.038, 0.35, 3.1, 27], "600 K": [0.033, 0.33, 3.2, 24], "900 K": [0.031, 0.29, 2.8, 21]}}, "undoped_seebeck_coefficient_microvolt_per_K": {"600 K": -485, "900 K": -345}, "undoped_seebeck_coefficient_with_scattering_by_density_of_states_microvolt_per_K": {"600 K": -723, "900 K": -482}, "undoped_seebeck_coefficient_by_axis_microvolt_per_K": {"best conducting": {"600 K": -524, "900 K": -382}, "second": {"600 K": -418, "900 K": -294}, "third": {"600 K": -509, "900 K": -352}}, "undoped_conductivity_over_relaxation_time_1e18_per_ohm_m_s": {"600 K": 0.00064, "900 K": 0.021}, "undoped_conductivity_over_relaxation_time_by_axis_1e18_per_ohm_m_s": {"best conducting": {"600 K": 0.00072, "900 K": 0.024}, "second": {"600 K": 0.00062, "900 K": 0.02}, "third": {"600 K": 0.00058, "900 K": 0.019}}, "undoped_carriers_of_each_sign_per_cm3": {"600 K": 2600000000000000.0, "900 K": 1e+17}, "fermi_level_below_the_valence_band_top_eV": {"300 K": [-0.05, 0.02, 0.12, 0.32], "600 K": [-0.18, -0.06, 0.08, 0.29], "900 K": [-0.35, -0.17, 0.02, 0.25]}, "conductivity_mass_in_electron_masses": {"300 K": [0.45, 0.49, 0.67, 0.97], "600 K": [0.64, 0.66, 0.75, 1.1], "900 K": [0.85, 0.86, 0.92, 1.3]}, "seebeck_mass_in_electron_masses": {"300 K": [0.46, 0.51, 0.81, 1.7], "600 K": [0.78, 0.8, 1.0, 1.6], "900 K": [1.1, 1.1, 1.2, 1.5]}, "highest_power_factor_over_relaxation_time_1e10_W_per_m_K2_s": {"300 K": 7.4, "600 K": 22, "900 K": 34}, "doping_at_that_power_factor_per_cm3": {"300 K": 1e+21, "600 K": 7e+20, "900 K": 7e+20}, "seebeck_coefficient_at_that_power_factor_microvolt_per_K": {"300 K": 51, "600 K": 104, "900 K": 144}, "with_a_coefficient_of_at_least_100_microvolt_per_K": {"highest_power_factor_over_relaxation_time_1e10_W_per_m_K2_s": {"300 K": 4.7}, "doping_at_that_power_factor_per_cm3": {"300 K": 1e+20}, "seebeck_coefficient_at_that_power_factor_microvolt_per_K": {"300 K": 100}}, "gap_of_these_bands_eV": 0.86}, "structure": {"cell": {"a": 12.958, "b": 6.262, "c": 6.096, "beta": 116.7}, "sites": [["Ag", "4c", 0.1103, 0, 0.8224], ["Ga", "4c", 0.1204, 0.469, 0.3841], ["Te", "2a", 0, 0.7094, 0], ["Te", "4c", 0.2462, 0.2209, 0.2574], ["S", "2b", 0, 0.276, 0.5]], "relaxed_in": "r²SCAN+rVV10", "starting_structure": "a calculated one, made by putting other elements into a structure from the Materials Project or the Crystallography Open Database and relaxing it with the learned potential PET-OMat"}, "ground_state": {"method": "r²SCAN+rVV10", "program": "dft", "energy_above_hull_meV_per_atom": 20, "magnetic_order": "none"}, "notes_on_the_results": {"notes": ["The undoped crystal's own electrons and holes change the coefficient by 10 μV/K or more up to 10¹⁸ per cm³ at 900 K, and the second set's often at heavier doping and lower temperature too. Those values hang on the gap, and on giving electrons and holes the same relaxation time. r²SCAN usually makes a gap too narrow. HSE06 gives these bands a gap of 1.32 eV.", "The bands have a gap of 0.86 eV, against a gap of 0.96 eV without spin–orbit coupling.", "Within 0.3 eV of their top, the valence bands have maxima at Γ (one valley) and at Γ (one valley, 0.17 eV lower).", "The undoped values hang on the gap, and the coefficient above all on the assumption that electrons and holes have the same relaxation time. At 600 K they hold only for a perfect crystal, since a real one's defects can outnumber so few carriers. At 300 K the gap is too wide for the sums to give them.", "The highest power factor is sought among the dopings of 10¹⁷ to 10²¹ per cm³ that give the coefficient the carriers' own sign, and leave the Fermi level within 0.5 eV of the gap. At 300 K it is still rising at one of those limits. At 300 K its coefficient is under 100 μV/K in size, so the carriers' own conduction of heat would leave a poor thermoelectric."]}, "run_times": {"this_property": ["r²SCAN single point, 2 runs (8 atoms): 10 s (48 k-points) and 20 s (180 k-points) on 4 vCPUs (AMD EPYC).", "r²SCAN single point with band energies (8 atoms, 120 k-points, bands at 157 k-points): 14 s on 16 vCPUs (AMD EPYC).", "r²SCAN single point with band energies (8 atoms, 120 k-points, bands at 5 k-points): 17 s on 4 vCPUs (AMD EPYC).", "r²SCAN+SOC single point with band energies, 4 runs (8 atoms, 96 k-points): from 23 s (bands at 12 k-points) to 40 s (bands at 69 k-points) on 16 vCPUs (AMD EPYC), summing to 2.1 min.", "BoltzTraP2, band interpolation and Boltzmann transport (8 atoms, 10 bands, 201 irreducible k-points): 19 s on 4 vCPUs (AMD EPYC).", "BoltzTraP2, band interpolation and search for valleys (8 atoms, 10 bands, 201 irreducible k-points): 15 s on 4 vCPUs (AMD EPYC).", "Together these used 42 vCPU-minutes."]}}